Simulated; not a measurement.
{"property": "migration barrier, by several methods", "host": "ZrO2", "host_structure": "monoclinic", "defect": "interstitial Ar", "charge": 0, "unpaired_electrons": 0, "definition": "The highest point of the lowest path that was found on which the guest can travel without end in at least one direction, counted from the defect's lowest form (a form is a relaxed local minimum), at a fixed charge and spin. As for diffusion in equilibrium, the path needn't pass through that form, though a guest that starts there has to get out of it first. The guest may take a host atom's site while that atom stays beside it (within 3.3 Å for the lowest form, unless the path has a lower one, and about 4.7 Å on the way, or 0.3 Å more in the larger cell). It leaves out the energy to form the defect, and any trapping at others. That path is r²SCAN's, for travel within the (1 0 0) plane. Only this charge was tried. It needn't be the stable one at a given Fermi level.", "in_every_method": "The structures are r²SCAN's, in fixed supercells on the host's r²SCAN lattice, and the other methods' values are at those. A method shares the doubts of those that it builds on. There is no zero-point, thermal or spin–orbit term, and the two functionals have no added dispersion term. The values are for supercells with no spin polarisation, and a state with opposite moments on two parts of the defect can be lower.", "check_against_measurements": "The only measured barriers of interstitials in oxides were of H, Li and He in TiO₂, SnO₂ and In₂O₃. The methods agreed far better with each other than with those. The search can miss a lower form or path, which no later method would mend, and a measured barrier can include trapping or be along a harder direction.", "methods": [{"method": "r²SCAN", "program": "dft", "how": "Plane-wave PAW DFT, on the host's r²SCAN lattice, with the supercell fixed and all atoms free. Forms were relaxed from many starts and joined by climbing-image elastic bands, in r²SCAN at 420 eV, in 96 sites with one mean-value k-point. The search then went on from its low forms and hops in 240 sites with the Γ point. In all it took 142 relaxations and 105 bands in r²SCAN. r²SCAN's barrier is from single points on the deciding structures, at 520 eV with one mean-value k-point. Those runs were made earlier, and aren't among the times below.", "known_error": "It missed 5 measured barriers in oxides by 0.42 eV on average (at worst 1.16 too low).", "barrier_eV": 2.34}, {"method": "HSE06", "program": "dft", "how": "r²SCAN's value, plus the change from r²SCAN to HSE06 in self-consistent single points, in 96 sites at 520 eV with one mean-value k-point.", "known_error": "It missed 5 measured barriers in oxides by 0.44 eV on average (at worst 1.17 too low).", "barrier_eV": 2.25}, {"method": "RPA+ on r²SCAN's orbitals", "program": "dft", "how": "r²SCAN's value, plus the change from r²SCAN to exact exchange with random-phase correlation and a local short-range correction, evaluated once on r²SCAN's orbitals. That is for the whole cell of 96 sites at 500 eV, without the cores' correlation, at the one k-point (½, ½, 0).", "known_error": "It missed 5 measured barriers in oxides by 0.47 eV on average (at worst 1.16 too low). Another k-point moved its change by up to 0.24 eV in a test with a small gap, and by 0.03 or less in four others.", "barrier_eV": 2.46, "each_run_with_its_scf": ["32.2 minutes on 32 vCPUs, with 25 GiB", "32.6 minutes on 32 vCPUs, with 25 GiB"]}, {"method": "RPA+ on HSE06's orbitals", "program": "dft", "how": "HSE06's value, plus the change from HSE06 to exact exchange with random-phase correlation and a local short-range correction, evaluated once on HSE06's orbitals. That is for the whole cell of 96 sites at 500 eV, without the cores' correlation, at the one k-point (½, ½, 0).", "known_error": "It missed 5 measured barriers in oxides by 0.47 eV on average (at worst 1.16 too low). Other k-points moved its change by up to 0.05 eV in five hops in Si and Ge.", "barrier_eV": 2.47, "each_run_with_its_scf": ["38.2 minutes on 32 vCPUs, with 37 GiB", "36.2 minutes on 32 vCPUs, with 37 GiB"]}, {"method": "CCSD(T) embedded in RPA+", "program": "dft", "how": "The value in RPA+ on HSE06's orbitals, plus the change when coupled cluster with singles, doubles and perturbative triples replaces it for a region around the defect, in the same cell and at the same k-point. It keeps about 8 to 11 virtual natural orbitals for each occupied one, with an MP2 correction for more. The rest of the crystal stays in RPA+.", "known_error": "It missed 5 measured barriers in oxides by 0.46 eV on average (at worst 1.13 too low). A larger region or more virtual orbitals moved it by up to 0.03 eV in five simple closed-shell hops.", "why_null": "It wasn't run, since a region of whole shells, with all the nearest neighbours of the atoms that change, would have over about 48 occupied orbitals, the limit that was set for these machines' memory.", "barrier_eV": null}], "structures": {"about": "r²SCAN's places in the smaller cell, in Å, of the atoms near the change, at the minimum and then at the saddle, where like atoms are paired by nearness. The saddle needn't lie beside the minimum, so the arrows needn't show a single hop, and an atom's periodic image may be nearer to the guest than the place that is shown.", "unit_cell_ang": [[5.154, 0.0, 0.0], [0.0, 5.226, 0.0], [-0.872, 0.0, 5.259]], "supercell_ang": [[-1.744, 0.0, 10.518], [9.436, 0.0, 5.259], [-0.872, 10.451, 5.259]], "atoms": ["Ar 0.00 0.00 0.00 → -1.09 1.45 0.88", "O -1.97 1.25 0.72 → -3.13 0.30 1.18", "O 0.77 -1.49 -1.68 → 0.43 -0.90 -1.22", "Zr -3.44 2.35 1.66 → -3.62 2.23 1.69", "Zr 2.33 0.11 -1.09 → 2.17 0.16 -0.98", "Zr -0.69 -2.54 -0.58 → -0.69 -2.51 -0.61", "Zr -3.01 0.16 -0.96 → -3.07 0.04 -0.87", "Zr -0.27 -0.39 -3.23 → -0.33 -0.28 -3.14", "Zr -1.25 -0.30 2.17 → -1.29 -0.56 2.24", "O -2.33 -1.36 0.44 → -2.21 -1.58 0.39", "Zr -0.69 2.82 -0.58 → -0.56 3.03 -0.82", "O 1.26 1.99 -0.42 → 1.13 1.81 -0.38", "O 0.53 0.87 2.39 → 0.62 0.76 2.41", "O -4.22 1.66 -0.27 → -4.08 1.85 -0.38", "O -4.58 0.82 2.39 → -4.92 1.09 2.69", "O 0.98 -1.70 -4.13 → 0.85 -1.83 -3.84", "O -0.08 -2.01 1.49 → 0.04 -1.84 1.39", "O -2.28 1.25 3.34 → -2.31 1.19 3.40", "O 0.02 3.41 1.35 → 0.20 3.61 1.21", "O -1.83 -1.41 -2.17 → -1.89 -1.42 -2.17", "O 1.41 0.79 -2.85 → 1.41 0.79 -2.91", "O 0.96 -3.69 -0.19 → 1.03 -3.58 -0.27", "O 3.38 -1.39 -2.24 → 3.27 -1.40 -2.19", "O -2.31 3.91 0.42 → -2.18 3.87 0.31", "O -1.39 1.28 -1.93 → -1.42 1.31 -1.84", "O -2.78 -1.43 3.08 → -2.81 -1.54 3.17", "O -5.11 -1.81 1.34 → -5.13 -1.79 1.38", "O 2.83 -1.37 0.40 → 2.85 -1.33 0.43", "Zr 2.58 -2.88 -3.61 → 2.60 -2.90 -3.59", "Zr 1.77 2.35 1.62 → 1.78 2.33 1.64", "O -4.71 -0.96 -1.27 → -4.74 -0.96 -1.24", "O 1.41 -4.40 -2.90 → 1.40 -4.39 -2.87", "Zr -3.87 0.15 4.32 → -3.89 0.16 4.38", "Zr -3.39 -2.91 1.62 → -3.43 -2.95 1.61"]}, "run_times": ["r²SCAN single point, in the DFT code, 2 runs (97 atoms): 12 to 13 s each on 16 vCPUs (AMD EPYC).", "HSE06 single point, in the DFT code, 2 runs (97 atoms): 78 to 80 s each on 16 vCPUs (AMD EPYC).", "RPA+ single point on r²SCAN's orbitals, in the DFT code, 2 runs (97 atoms): 1,933 to 1,956 s each on 32 vCPUs (AMD EPYC).", "RPA+ single point on HSE06's orbitals, in the DFT code, 2 runs (97 atoms): 2,174 to 2,293 s each on 32 vCPUs (AMD EPYC)."]}